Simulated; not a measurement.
{"formula": "K2BaUTe4", "space_group": "P2/m", "property": "refractive index and optical absorption", "method": {"name": "r²SCAN+rVV10 by independent particles, moved to HSE06's gap, without excitons, local fields, phonons or spin–orbit coupling", "program": "dft", "known_error": "We have no test on magnets, and in our tests on 54 other crystals with direct gaps over 1.2 eV, it missed the refractive index measured below the gap by 3% on average."}, "notes": ["Spin–orbit coupling, which is left out, splits a partly filled f shell, and may change the gap and this spectrum markedly.", "The onsets share the error of HSE06's gap. We have no test on such magnets, and in our tests on four magnetic dioxides of actinides HSE06 missed the measured gap by 0.3 eV on average.", "The remaining notes are on the crystal's structure and ground state.", "A partly filled 5f shell has several states in r²SCAN, and a calculation can end in one that is up to 0.1 eV per atom above the lowest, with another gap and another ranking of the magnetic orders.", "The ground state's moments on uranium are the spins alone, without the orbital moments that spin–orbit coupling brings. The real moments on uranium, and their order, may be quite different, or they may vanish.", "Spin–orbit coupling, which is left out, splits the 5f bands of uranium, and may change the band gap markedly.", "r²SCAN+rVV10 can choose the wrong magnetic order, or give one to a crystal that really has none."], "caution": "Some of these results are doubtful; see the notes after them.", "structure": {"cell": {"a": 8.327, "b": 4.717, "c": 8.46, "beta": 108.46}, "sites": [["K", "1a", 0, 0, 0], ["K", "1e", 0.5, 0.5, 0], ["Ba", "1f", 0, 0.5, 0.5], ["U", "1g", 0.5, 0, 0.5], ["Te", "2m", 0.2766, 0, 0.7225], ["Te", "2n", 0.2857, 0.5, 0.2854]], "relaxed_in": "r²SCAN+rVV10", "starting_structure": "a calculated one from the Alexandria database"}, "values": {"refractive_index_at_long_wavelengths": 2.32, "electronic_permittivity": 5.39, "refractive_index_at_589_nm": 2.58, "refractive_index_at_589_nm_by_polarisation": {"at 33° from c": 2.36, "at 15° from a": 2.67, "along b": 2.69}, "birefringence_at_long_wavelengths": 0.189, "birefringence_at_589_nm": 0.33, "abbe_number": null, "onset_of_direct_absorption_at_1_per_μm_eV": 2.33, "onset_above_band_gap_eV": 0.71, "onset_of_direct_absorption_at_10_per_μm_eV": 2.7, "direct_absorption_at_589_nm_per_μm": 0.41, "efficiency_of_an_ideal_solar_cell_0.5_μm_thick_by_direct_absorption_percent": 11.7}, "ground_state": {"method": "r²SCAN+rVV10", "program": "dft", "energy_above_hull_meV_per_atom": 29, "magnetic_order": "antiferromagnetic"}, "notes_on_the_results": {"notes": ["Every transition is moved up by 1.21 eV, which makes the least direct gap 1.89 eV, as in HSE06. The band gap in HSE06 is 1.63 eV, and without phonons nothing is absorbed between the two.", "The transition across r²SCAN+rVV10's least direct gap is forbidden or nearly so: its Kane energy 2|p|²/m is under 0.01 eV. The first transition at that point whose mean Kane energy is 1 eV or more lies 0.82 eV higher.", "Direct absorption that is under 1 per μm, but can still matter in a thick piece, begins at the least direct gap of 1.89 eV.", "Some polarisation reaches 1 per μm at 2.11 eV, but from 2.14 to 2.30 eV none does, and only at 2.54 eV do they all. The first polarisation lies at 41° from a and the last along c, 69° apart. In between, the strongest absorption falls back to 0.09 per μm, at 2.20 eV.", "Up to 9 eV, the mean ε₂, smoothed by 0.1 eV, has peaks of 3.2 at 2.8 eV, 5.8 at 5.1 eV and 7.5 at 7.2 eV.", "Light of 589 nm lies above the direct gap, so the index there is the real part of a complex one, which we haven't tested and which can change fast with the wavelength. The mean index rises by 0.2880 from 656 to 486 nm, for an Abbe number of 5.5, which doesn't count, since the crystal absorbs at or near those wavelengths.", "Sunlight (AM1.5G) offers 24.7 mA/cm² above the band gap of 1.63 eV, of which a film 500 nm thick on a mirror, with no reflection at its front, absorbs 9.8 by direct transitions. With only the radiative loss of a perfect absorber with that gap, a film's efficiency would be 11.7%. That is as uncertain as the absorption near the edge.", "The shift exceeds the gap that it corrects, so the strength of the absorption near the edge is uncertain. Where that absorption is strong, the index is uncertain too, even at long wavelengths. In a magnet one shift for all transitions is crude, and those within an ion's own shell, which colour many such crystals, are missing. With uranium, spin–orbit coupling could lower the edge by anything from almost nothing to about 1.2 eV, and no value from this spectrum is corrected for that. If p, d or f levels of uranium and Te form a band edge, spin–orbit coupling mixes them, which can brighten a weak or forbidden transition, though not one that parity forbids, and can shrink the spread between polarisations. r²SCAN+rVV10 misplaces the f levels of uranium, so the transitions from or to them are unreliable.", "A weaker band lies below the main absorption, and the onset at 1 per μm may be either's.", "The remaining notes are on the crystal's structure and ground state.", "In r²SCAN+rVV10, a gap as narrow as this crystal's is often half the real one, or less."]}, "run_times": {"this_property": ["HSE06 single point with band energies, 2 runs (16 atoms, 18 k-points, bands at 8 k-points, spin-polarised): 31 to 34 min each on 32 vCPUs (Intel Xeon).", "PBEsol+U single point, 2 runs (16 atoms, 6 k-points, spin-polarised): 45 s to 5.2 min each on 4 vCPUs (Intel Xeon).", "PBEsol+U search for the lowest filling of the orbitals (16 atoms, 6 k-points, spin-polarised, light settings): 10 min on 4 vCPUs (Intel Xeon).", "r²SCAN+rVV10 single point with independent-particle optics, with its SCF unconverged, 4 runs (16 atoms, 144 k-points, spin-polarised): from 20 min to 37 min (both of those: 140 empty bands) on 16 vCPUs (Intel Xeon), summing to 1.9 h.", "r²SCAN+rVV10 single point with independent-particle optics, 2 runs (16 atoms, 144 k-points, spin-polarised): 15 min (1 k-point for the optics, 63 empty bands) and 48 min (140 empty bands, k·p interpolation between the k-points) on 32 vCPUs (Intel Xeon).", "Together these used 99 vCPU-hours."]}}